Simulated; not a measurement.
{"material": "monolayer BiOCl on Co(0001)", "family": "contacts to monolayer semiconductors", "design": {"channel": "BiOCl", "contact": "Co", "face": null}, "system": "monolayer BiOCl on Co(0001)", "channel": "BiOCl", "contact": "Co", "contact_structure": "hcp", "contact_face": "(0001)", "method": "One unstrained sheet on a slab of the contact, relaxed in r²SCAN+rVV10 by our DFT code, with 0.1 eV of Gaussian smearing, from a structure that the learned potential PET-MAD had chosen and relaxed. The Fermi level and the electrostatic potential are from r²SCAN+rVV10 single points in our DFT code. The work of separation is from r²SCAN+rVV10 single points on the whole and its two parts, in our DFT code. The free sheet's HSE06 band edges, from our DFT code, with spin–orbit shifts from HSE06 runs with and without the coupling in our DFT code, are placed by the electrostatic potential at the sheet's innermost atoms. The values are the cells' weighted mean. The check against measurements used spin–orbit shifts from r²SCAN+rVV10 in VASP, and wasn't repeated with the shifts that are used here.", "check_against_measurements": {"summary": "Against published spectra of 18 monolayers on clean conductors (such as those of Bruix et al.), hole barriers were 0.20 eV off (root mean square, and 0.64 at worst), and the change from one channel to another 0.13 eV off, while three monolayer transistors' electron barriers (Xing et al. and Liu et al.) were 0.16 to 0.63 eV under the calculated ones. The change from one contact to another is much less sure: in those spectra it was 0.23 eV off, no better than predicting no change (0.20), and in devices, mostly of thicker flakes that were calculated as one sheet, it was 0.34 eV off against 0.42, a gain that rests on one laboratory's series, with only 5 of 14 large calculated changes measured at half their size or more. One more measured contact gave no result, as its relaxation didn't settle. A later comparison, with one spectrum each of MoSSe, WSSe, PtTe₂, phosphorene, arsenene and PbI₂ (such as that of Sakano et al.), was worse: their hole barriers were 0.38 eV off (0.73 for phosphorene), and a change of channel 0.41 eV, against 0.73 for predicting none. Beyond those, only the dichalcogenides of Mo and W, PtSe₂, InSe and GaSe were compared. The other properties, the metallic compounds and most of the other contacts weren't.", "properties": {"electron barrier": {"bar": "missed, with an error of 0.23 eV in a change of contact in spectra, against 0.20 for predicting no change, though it met the bar in devices and, over all the spectra, for a change of channel", "least_change_taken_as_resolved": "0.45 eV"}, "hole barrier": {"bar": "missed, with an error of 0.23 eV in a change of contact in spectra, against 0.20 for predicting no change, though it met the bar in devices and, over all the spectra, for a change of channel", "least_change_taken_as_resolved": "0.45 eV"}}, "failed": {"a barrier's change between two contacts, against spectra": "an error in a change of 0.23 eV, against a bar of 0.40 and 0.20 for predicting no change, though it beat that against devices"}}, "limits": "This is an ideal, clean and static contact to an undoped sheet, unlike a metal that is evaporated straight onto one. The free sheet's edges are moved rigidly, which leaves out the contact's screening of the gap and the mixing of their states. Barriers read from transistors can be far lower. Only pure Fe, Co and Ni have spin, and no charge density wave is looked for, though a contact's free top layer can relax into one. The sheet can shift one thin slab's work function by up to about 0.3 eV.", "caution": "Some of these results are doubtful; see the notes after them.", "definitions": "The electron barrier is the sheet's conduction edge less the Fermi level, and the hole barrier the Fermi level less its valence edge. The spacing is between the two facing planes of atoms. The work of separation parts the two without letting either relax.", "free_sheet": {"structure": "matlockite type", "lattice_A": [3.851, 3.851], "ionisation_energy_eV": 8.152, "electron_affinity_eV": 4.731}, "values": {"electron_barrier_eV": -0.404, "hole_barrier_eV": 3.826, "work_function_of_slab_underside_eV": 5.102, "vacuum_level_change_on_adding_sheet_eV": -0.773, "rigid_work_of_separation_J_per_m2": 0.489, "spacing_between_outer_planes_A": 2.551}, "cells": [{"contact_thickness": "5 planes", "contact_strains": [0.029, -0.0321], "area_A2": 89.0, "weight": 0.5, "values": {"electron_barrier_eV": -0.404, "hole_barrier_eV": 3.826, "work_function_of_slab_underside_eV": 5.101, "vacuum_level_change_on_adding_sheet_eV": -0.772, "rigid_work_of_separation_J_per_m2": 0.49, "spacing_between_outer_planes_A": 2.55}, "largest_force_eV_per_A": 0.007, "structure_from_learned_potential": {"cell_A": [[3.851, 7.703, 0.0], [-7.703, 7.703, 0.0], [0.0, 0.0, 29.215]], "symbols": ["Bi", "Cl", "Bi", "O", "O", "Cl", "Bi", "Cl", "Bi", "O", "O", "Cl", "Bi", "Cl", "Bi", "O", "O", "Cl", "Bi", "Cl", "Bi", "O", "O", "Cl", "Bi", "Cl", "Bi", "O", "O", "Cl", "Bi", "Cl", "Bi", "O", "O", "Cl", "Co", "Co", "Co", "Co", "Co", "Co", "Co", "Co", "Co", "Co", "Co", "Co", "Co", "Co", "Co", "Co", "Co", "Co", "Co", "Co", "Co", "Co", "Co", "Co", "Co", "Co", "Co", "Co", "Co", "Co", "Co", "Co", "Co", "Co", "Co", "Co", "Co", "Co", "Co", "Co", "Co", "Co", "Co", "Co", "Co", "Co", "Co", "Co", "Co", "Co", "Co", "Co", "Co", "Co", "Co", "Co", "Co", "Co", "Co", "Co", "Co", "Co", "Co", "Co", "Co", "Co", "Co", "Co", "Co", "Co", "Co", "Co", "Co", "Co", "Co", "Co", "Co", "Co", "Co", "Co", "Co", "Co", "Co", "Co", "Co"], "positions_A": [[-0.785, 10.571, 20.798], [1.134, 12.513, 22.197], [1.147, 12.494, 18.264], [-0.782, 12.5, 19.509], [1.136, 10.574, 19.516], [-0.774, 10.578, 16.753], [-0.781, 14.42, 20.807], [1.147, 16.333, 22.193], [1.138, 16.347, 18.261], [-0.773, 16.358, 19.524], [1.143, 14.421, 19.494], [-0.907, 14.5, 16.9], [-0.771, 18.268, 20.829], [1.17, 20.189, 22.208], [1.133, 20.21, 18.286], [-0.771, 20.203, 19.555], [1.148, 18.266, 19.509], [-0.795, 18.334, 16.878], [3.068, 6.716, 20.844], [5.015, 8.639, 22.214], [4.983, 8.655, 18.31], [3.056, 8.636, 19.562], [4.979, 6.721, 19.546], [3.083, 6.717, 16.727], [3.054, 10.574, 20.833], [4.982, 12.492, 22.215], [5.0, 12.483, 18.311], [3.058, 12.483, 19.53], [4.992, 10.569, 19.569], [3.068, 10.494, 16.902], [3.062, 14.424, 20.811], [4.962, 16.352, 22.212], [5.002, 16.333, 18.292], [3.065, 16.343, 19.512], [5.006, 14.413, 19.551], [3.185, 14.341, 16.907], [-4.262, 4.948, 14.621], [-5.178, 7.2, 14.739], [-6.141, 9.452, 14.627], [0.009, -0.048, 14.698], [-0.916, 2.259, 14.74], [-1.844, 4.498, 14.628], [-2.715, 6.738, 14.63], [-3.566, 8.988, 14.629], [-4.523, 11.251, 14.729], [0.701, 4.036, 14.627], [-0.258, 6.313, 14.744], [-1.152, 8.552, 14.618], [-2.019, 10.827, 14.702], [-2.911, 13.058, 14.618], [2.235, 5.851, 14.697], [1.346, 8.12, 14.62], [0.445, 10.364, 14.704], [-4.078, 6.344, 12.776], [-4.984, 8.609, 12.776], [-5.89, 10.875, 12.776], [0.227, 1.359, 12.776], [-0.68, 3.625, 12.776], [-1.586, 5.89, 12.776], [-2.492, 8.156, 12.776], [-3.398, 10.422, 12.776], [-4.305, 12.687, 12.776], [0.906, 5.437, 12.776], [0.0, 7.703, 12.776], [-0.906, 9.968, 12.776], [-1.812, 12.234, 12.776], [-6.57, 6.797, 12.776], [2.492, 7.25, 12.776], [1.586, 9.515, 12.776], [-3.172, 4.078, 12.776], [-4.305, 4.984, 10.831], [-5.211, 7.25, 10.831], [-6.117, 9.515, 10.831], [0.0, 0.0, 10.831], [-0.906, 2.266, 10.831], [-1.812, 4.531, 10.831], [-2.719, 6.797, 10.831], [-3.625, 9.062, 10.831], [-4.531, 11.328, 10.831], [0.68, 4.078, 10.831], [-0.227, 6.344, 10.831], [-1.133, 8.609, 10.831], [-2.039, 10.875, 10.831], [-2.945, 13.14, 10.831], [2.266, 5.89, 10.831], [1.359, 8.156, 10.831], [0.453, 10.422, 10.831], [-4.078, 6.344, 8.886], [-4.984, 8.609, 8.886], [-5.89, 10.875, 8.886], [0.227, 1.359, 8.886], [-0.68, 3.625, 8.886], [-1.586, 5.89, 8.886], [-2.492, 8.156, 8.886], [-3.398, 10.422, 8.886], [-4.305, 12.687, 8.886], [0.906, 5.437, 8.886], [0.0, 7.703, 8.886], [-0.906, 9.968, 8.886], [-1.812, 12.234, 8.886], [-6.57, 6.797, 8.886], [2.492, 7.25, 8.886], [1.586, 9.515, 8.886], [-3.172, 4.078, 8.886], [-4.305, 4.984, 7.0], [-5.211, 7.25, 7.0], [-6.117, 9.515, 7.0], [0.0, 0.0, 7.0], [-0.906, 2.266, 7.0], [-1.812, 4.531, 7.0], [-2.719, 6.797, 7.0], [-3.625, 9.062, 7.0], [-4.531, 11.328, 7.0], [0.68, 4.078, 7.0], [-0.227, 6.344, 7.0], [-1.133, 8.609, 7.0], [-2.039, 10.875, 7.0], [-2.945, 13.14, 7.0], [2.266, 5.89, 7.0], [1.359, 8.156, 7.0], [0.453, 10.422, 7.0]]}, "structure_after_dft": {"cell_A": [[3.851, 7.703, 0.0], [-7.703, 7.703, 0.0], [0.0, 0.0, 29.215]], "symbols": ["Bi", "Cl", "Bi", "O", "O", "Cl", "Bi", "Cl", "Bi", "O", "O", "Cl", "Bi", "Cl", "Bi", "O", "O", "Cl", "Bi", "Cl", "Bi", "O", "O", "Cl", "Bi", "Cl", "Bi", "O", "O", "Cl", "Bi", "Cl", "Bi", "O", "O", "Cl", "Co", "Co", "Co", "Co", "Co", "Co", "Co", "Co", "Co", "Co", "Co", "Co", "Co", "Co", "Co", "Co", "Co", "Co", "Co", "Co", "Co", "Co", "Co", "Co", "Co", "Co", "Co", "Co", "Co", "Co", "Co", "Co", "Co", "Co", "Co", "Co", "Co", "Co", "Co", "Co", "Co", "Co", "Co", "Co", "Co", "Co", "Co", "Co", "Co", "Co", "Co", "Co", "Co", "Co", "Co", "Co", "Co", "Co", "Co", "Co", "Co", "Co", "Co", "Co", "Co", "Co", "Co", "Co", "Co", "Co", "Co", "Co", "Co", "Co", "Co", "Co", "Co", "Co", "Co", "Co", "Co", "Co", "Co", "Co", "Co"], "positions_A": [[-0.789, 10.541, 21.126], [1.133, 12.469, 22.508], [1.138, 12.462, 18.603], [-0.788, 12.471, 19.852], [1.137, 10.543, 19.854], [-0.792, 10.529, 17.217], [-0.787, 14.393, 21.126], [1.142, 16.314, 22.507], [1.138, 16.322, 18.601], [-0.786, 16.324, 19.85], [1.137, 14.39, 19.844], [-0.841, 14.415, 17.207], [-0.787, 18.243, 21.13], [1.148, 20.169, 22.511], [1.134, 20.176, 18.604], [-0.785, 20.174, 19.863], [1.139, 18.24, 19.851], [-0.791, 18.276, 17.207], [3.065, 6.69, 21.136], [4.995, 8.618, 22.514], [4.987, 8.617, 18.604], [3.062, 8.615, 19.864], [4.986, 6.692, 19.86], [3.068, 6.703, 17.196], [3.065, 10.542, 21.132], [4.985, 12.466, 22.514], [4.993, 12.466, 18.606], [3.062, 12.46, 19.851], [4.99, 10.543, 19.862], [3.071, 10.519, 17.206], [3.063, 14.392, 21.127], [4.981, 16.32, 22.511], [4.994, 16.313, 18.609], [3.063, 16.312, 19.853], [4.994, 14.392, 19.863], [3.114, 14.359, 17.215], [-4.295, 4.896, 14.623], [-5.204, 7.147, 14.734], [-6.127, 9.393, 14.615], [-0.015, -0.115, 14.683], [-0.909, 2.182, 14.718], [-1.825, 4.444, 14.624], [-2.718, 6.7, 14.628], [-3.612, 8.961, 14.623], [-4.542, 11.206, 14.733], [0.672, 3.984, 14.624], [-0.237, 6.26, 14.732], [-1.138, 8.518, 14.62], [-2.025, 10.783, 14.67], [-2.947, 13.023, 14.614], [2.263, 5.788, 14.656], [1.349, 8.071, 14.616], [0.441, 10.33, 14.67], [-4.078, 6.344, 12.72], [-4.984, 8.609, 12.72], [-5.89, 10.875, 12.72], [0.227, 1.359, 12.72], [-0.68, 3.625, 12.72], [-1.586, 5.89, 12.72], [-2.492, 8.156, 12.72], [-3.398, 10.422, 12.72], [-4.305, 12.687, 12.72], [0.906, 5.437, 12.72], [0.0, 7.703, 12.72], [-0.906, 9.968, 12.72], [-1.812, 12.234, 12.72], [-6.57, 6.797, 12.72], [2.492, 7.25, 12.72], [1.586, 9.515, 12.72], [-3.172, 4.078, 12.72], [-4.305, 4.984, 10.705], [-5.211, 7.25, 10.705], [-6.117, 9.515, 10.705], [0.0, 0.0, 10.705], [-0.906, 2.266, 10.705], [-1.812, 4.531, 10.705], [-2.719, 6.797, 10.705], [-3.625, 9.062, 10.705], [-4.531, 11.328, 10.705], [0.68, 4.078, 10.705], [-0.227, 6.344, 10.705], [-1.133, 8.609, 10.705], [-2.039, 10.875, 10.705], [-2.945, 13.14, 10.705], [2.266, 5.89, 10.705], [1.359, 8.156, 10.705], [0.453, 10.422, 10.705], [-4.078, 6.344, 8.677], [-4.984, 8.609, 8.677], [-5.89, 10.875, 8.677], [0.227, 1.359, 8.677], [-0.68, 3.625, 8.677], [-1.586, 5.89, 8.677], [-2.492, 8.156, 8.677], [-3.398, 10.422, 8.677], [-4.305, 12.687, 8.677], [0.906, 5.437, 8.677], [0.0, 7.703, 8.677], [-0.906, 9.968, 8.677], [-1.812, 12.234, 8.677], [-6.57, 6.797, 8.677], [2.492, 7.25, 8.677], [1.586, 9.515, 8.677], [-3.172, 4.078, 8.677], [-4.305, 4.984, 6.737], [-5.211, 7.25, 6.737], [-6.117, 9.515, 6.737], [0.0, 0.0, 6.737], [-0.906, 2.266, 6.737], [-1.812, 4.531, 6.737], [-2.719, 6.797, 6.737], [-3.625, 9.062, 6.737], [-4.531, 11.328, 6.737], [0.68, 4.078, 6.737], [-0.227, 6.344, 6.737], [-1.133, 8.609, 6.737], [-2.039, 10.875, 6.737], [-2.945, 13.14, 6.737], [2.266, 5.89, 6.737], [1.359, 8.156, 6.737], [0.453, 10.422, 6.737]]}}, {"contact_thickness": "6 planes", "contact_strains": [0.029, -0.0321], "area_A2": 89.0, "weight": 0.5, "values": {"electron_barrier_eV": -0.404, "hole_barrier_eV": 3.825, "work_function_of_slab_underside_eV": 5.103, "vacuum_level_change_on_adding_sheet_eV": -0.774, "rigid_work_of_separation_J_per_m2": 0.488, "spacing_between_outer_planes_A": 2.551}, "largest_force_eV_per_A": 0.019, "structure_from_learned_potential": {"cell_A": [[3.851, 7.703, 0.0], [-7.703, 7.703, 0.0], [0.0, 0.0, 31.144]], "symbols": ["Bi", "Cl", "Bi", "O", "O", "Cl", "Bi", "Cl", "Bi", "O", "O", "Cl", "Bi", "Cl", "Bi", "O", "O", "Cl", "Bi", "Cl", "Bi", "O", "O", "Cl", "Bi", "Cl", "Bi", "O", "O", "Cl", "Bi", "Cl", "Bi", "O", "O", "Cl", "Co", "Co", "Co", "Co", "Co", "Co", "Co", "Co", "Co", "Co", "Co", "Co", "Co", "Co", "Co", "Co", "Co", "Co", "Co", "Co", "Co", "Co", "Co", "Co", "Co", "Co", "Co", "Co", "Co", "Co", "Co", "Co", "Co", "Co", "Co", "Co", "Co", "Co", "Co", "Co", "Co", "Co", "Co", "Co", "Co", "Co", "Co", "Co", "Co", "Co", "Co", "Co", "Co", "Co", "Co", "Co", "Co", "Co", "Co", "Co", "Co", "Co", "Co", "Co", "Co", "Co", "Co", "Co", "Co", "Co", "Co", "Co", "Co", "Co", "Co", "Co", "Co", "Co", "Co", "Co", "Co", "Co", "Co", "Co", "Co", "Co", "Co", "Co", "Co", "Co", "Co", "Co", "Co", "Co", "Co", "Co", "Co", "Co", "Co", "Co", "Co", "Co"], "positions_A": [[-0.785, 10.572, 22.733], [1.14, 12.51, 24.128], [1.142, 12.497, 20.196], [-0.783, 12.504, 21.449], [1.132, 10.575, 21.444], [-0.782, 10.585, 18.69], [-0.782, 14.423, 22.745], [1.146, 16.336, 24.129], [1.136, 16.352, 20.2], [-0.774, 16.361, 21.463], [1.14, 14.424, 21.43], [-0.906, 14.501, 18.834], [-0.775, 18.272, 22.765], [1.168, 20.195, 24.144], [1.132, 20.214, 20.226], [-0.774, 20.206, 21.49], [1.147, 18.269, 21.45], [-0.792, 18.337, 18.812], [3.064, 6.721, 22.775], [5.005, 8.65, 24.144], [4.984, 8.657, 20.242], [3.053, 8.637, 21.488], [4.98, 6.725, 21.484], [3.086, 6.72, 18.663], [3.052, 10.575, 22.761], [4.974, 12.497, 24.143], [4.999, 12.485, 20.241], [3.056, 12.485, 21.458], [4.992, 10.571, 21.499], [3.069, 10.497, 18.834], [3.061, 14.424, 22.742], [4.964, 16.356, 24.141], [4.998, 16.335, 20.22], [3.064, 16.344, 21.445], [5.004, 14.415, 21.479], [3.177, 14.343, 18.838], [-4.262, 4.948, 16.556], [-5.179, 7.2, 16.673], [-6.141, 9.452, 16.562], [0.008, -0.048, 16.633], [-0.916, 2.259, 16.674], [-1.844, 4.498, 16.562], [-2.715, 6.738, 16.564], [-3.565, 8.989, 16.563], [-4.523, 11.252, 16.662], [0.702, 4.036, 16.562], [-0.257, 6.313, 16.678], [-1.151, 8.552, 16.552], [-2.017, 10.827, 16.637], [-2.91, 13.059, 16.552], [2.234, 5.852, 16.632], [1.346, 8.121, 16.554], [0.446, 10.364, 16.638], [-4.078, 6.344, 14.711], [-4.984, 8.609, 14.711], [-5.89, 10.875, 14.711], [0.227, 1.359, 14.711], [-0.68, 3.625, 14.711], [-1.586, 5.89, 14.711], [-2.492, 8.156, 14.711], [-3.398, 10.422, 14.711], [-4.305, 12.687, 14.711], [0.906, 5.437, 14.711], [0.0, 7.703, 14.711], [-0.906, 9.968, 14.711], [-1.812, 12.234, 14.711], [-6.57, 6.797, 14.711], [2.492, 7.25, 14.711], [1.586, 9.515, 14.711], [-3.172, 4.078, 14.711], [-4.305, 4.984, 12.766], [-5.211, 7.25, 12.766], [-6.117, 9.515, 12.766], [0.0, 0.0, 12.766], [-0.906, 2.266, 12.766], [-1.812, 4.531, 12.766], [-2.719, 6.797, 12.766], [-3.625, 9.062, 12.766], [-4.531, 11.328, 12.766], [0.68, 4.078, 12.766], [-0.227, 6.344, 12.766], [-1.133, 8.609, 12.766], [-2.039, 10.875, 12.766], [-2.945, 13.14, 12.766], [2.266, 5.89, 12.766], [1.359, 8.156, 12.766], [0.453, 10.422, 12.766], [-4.078, 6.344, 10.83], [-4.984, 8.609, 10.83], [-5.89, 10.875, 10.83], [0.227, 1.359, 10.83], [-0.68, 3.625, 10.83], [-1.586, 5.89, 10.83], [-2.492, 8.156, 10.83], [-3.398, 10.422, 10.83], [-4.305, 12.687, 10.83], [0.906, 5.437, 10.83], [0.0, 7.703, 10.83], [-0.906, 9.968, 10.83], [-1.812, 12.234, 10.83], [-6.57, 6.797, 10.83], [2.492, 7.25, 10.83], [1.586, 9.515, 10.83], [-3.172, 4.078, 10.83], [-4.305, 4.984, 8.886], [-5.211, 7.25, 8.886], [-6.117, 9.515, 8.886], [0.0, 0.0, 8.886], [-0.906, 2.266, 8.886], [-1.812, 4.531, 8.886], [-2.719, 6.797, 8.886], [-3.625, 9.062, 8.886], [-4.531, 11.328, 8.886], [0.68, 4.078, 8.886], [-0.227, 6.344, 8.886], [-1.133, 8.609, 8.886], [-2.039, 10.875, 8.886], [-2.945, 13.14, 8.886], [2.266, 5.89, 8.886], [1.359, 8.156, 8.886], [0.453, 10.422, 8.886], [-4.078, 6.344, 7.0], [-4.984, 8.609, 7.0], [-5.89, 10.875, 7.0], [0.227, 1.359, 7.0], [-0.68, 3.625, 7.0], [-1.586, 5.89, 7.0], [-2.492, 8.156, 7.0], [-3.398, 10.422, 7.0], [-4.305, 12.687, 7.0], [0.906, 5.437, 7.0], [0.0, 7.703, 7.0], [-0.906, 9.968, 7.0], [-1.812, 12.234, 7.0], [-6.57, 6.797, 7.0], [2.492, 7.25, 7.0], [1.586, 9.515, 7.0], [-3.172, 4.078, 7.0]]}, "structure_after_dft": {"cell_A": [[3.851, 7.703, 0.0], [-7.703, 7.703, 0.0], [0.0, 0.0, 31.144]], "symbols": ["Bi", "Cl", "Bi", "O", "O", "Cl", "Bi", "Cl", "Bi", "O", "O", "Cl", "Bi", "Cl", "Bi", "O", "O", "Cl", "Bi", "Cl", "Bi", "O", "O", "Cl", "Bi", "Cl", "Bi", "O", "O", "Cl", "Bi", "Cl", "Bi", "O", "O", "Cl", "Co", "Co", "Co", "Co", "Co", "Co", "Co", "Co", "Co", "Co", "Co", "Co", "Co", "Co", "Co", "Co", "Co", "Co", "Co", "Co", "Co", "Co", "Co", "Co", "Co", "Co", "Co", "Co", "Co", "Co", "Co", "Co", "Co", "Co", "Co", "Co", "Co", "Co", "Co", "Co", "Co", "Co", "Co", "Co", "Co", "Co", "Co", "Co", "Co", "Co", "Co", "Co", "Co", "Co", "Co", "Co", "Co", "Co", "Co", "Co", "Co", "Co", "Co", "Co", "Co", "Co", "Co", "Co", "Co", "Co", "Co", "Co", "Co", "Co", "Co", "Co", "Co", "Co", "Co", "Co", "Co", "Co", "Co", "Co", "Co", "Co", "Co", "Co", "Co", "Co", "Co", "Co", "Co", "Co", "Co", "Co", "Co", "Co", "Co", "Co", "Co", "Co"], "positions_A": [[-0.794, 10.564, 23.107], [1.126, 12.492, 24.489], [1.132, 12.486, 20.584], [-0.794, 12.494, 21.833], [1.131, 10.567, 21.834], [-0.797, 10.556, 19.19], [-0.793, 14.416, 23.106], [1.137, 16.339, 24.488], [1.132, 16.345, 20.582], [-0.792, 16.348, 21.832], [1.132, 14.414, 21.826], [-0.844, 14.442, 19.194], [-0.793, 18.267, 23.111], [1.139, 20.19, 24.492], [1.128, 20.199, 20.586], [-0.791, 20.197, 21.843], [1.133, 18.264, 21.832], [-0.798, 18.298, 19.191], [3.059, 6.714, 23.118], [4.991, 8.642, 24.495], [4.982, 8.64, 20.586], [3.056, 8.636, 21.844], [4.979, 6.716, 21.841], [3.057, 6.72, 19.163], [3.059, 10.566, 23.113], [4.979, 12.488, 24.495], [4.987, 12.489, 20.587], [3.056, 12.484, 21.833], [4.984, 10.565, 21.843], [3.066, 10.543, 19.188], [3.057, 14.416, 23.108], [4.976, 16.343, 24.493], [4.988, 16.336, 20.59], [3.058, 16.336, 21.834], [4.989, 14.415, 21.844], [3.108, 14.386, 19.204], [-4.293, 4.928, 16.608], [-5.203, 7.18, 16.698], [-6.12, 9.438, 16.6], [-0.008, -0.075, 16.654], [-0.907, 2.219, 16.7], [-1.826, 4.476, 16.603], [-2.718, 6.732, 16.613], [-3.61, 8.995, 16.607], [-4.537, 11.241, 16.698], [0.676, 4.022, 16.602], [-0.237, 6.289, 16.704], [-1.136, 8.548, 16.604], [-2.025, 10.814, 16.65], [-2.941, 13.061, 16.596], [2.269, 5.831, 16.649], [1.349, 8.105, 16.595], [0.441, 10.359, 16.654], [-4.078, 6.344, 14.716], [-4.984, 8.609, 14.716], [-5.89, 10.875, 14.716], [0.227, 1.359, 14.716], [-0.68, 3.625, 14.716], [-1.586, 5.89, 14.716], [-2.492, 8.156, 14.716], [-3.398, 10.422, 14.716], [-4.305, 12.687, 14.716], [0.906, 5.437, 14.716], [0.0, 7.703, 14.716], [-0.906, 9.968, 14.716], [-1.812, 12.234, 14.716], [-6.57, 6.797, 14.716], [2.492, 7.25, 14.716], [1.586, 9.515, 14.716], [-3.172, 4.078, 14.716], [-4.305, 4.984, 12.656], [-5.211, 7.25, 12.656], [-6.117, 9.515, 12.656], [0.0, 0.0, 12.656], [-0.906, 2.266, 12.656], [-1.812, 4.531, 12.656], [-2.719, 6.797, 12.656], [-3.625, 9.062, 12.656], [-4.531, 11.328, 12.656], [0.68, 4.078, 12.656], [-0.227, 6.344, 12.656], [-1.133, 8.609, 12.656], [-2.039, 10.875, 12.656], [-2.945, 13.14, 12.656], [2.266, 5.89, 12.656], [1.359, 8.156, 12.656], [0.453, 10.422, 12.656], [-4.078, 6.344, 10.694], [-4.984, 8.609, 10.694], [-5.89, 10.875, 10.694], [0.227, 1.359, 10.694], [-0.68, 3.625, 10.694], [-1.586, 5.89, 10.694], [-2.492, 8.156, 10.694], [-3.398, 10.422, 10.694], [-4.305, 12.687, 10.694], [0.906, 5.437, 10.694], [0.0, 7.703, 10.694], [-0.906, 9.968, 10.694], [-1.812, 12.234, 10.694], [-6.57, 6.797, 10.694], [2.492, 7.25, 10.694], [1.586, 9.515, 10.694], [-3.172, 4.078, 10.694], [-4.305, 4.984, 8.63], [-5.211, 7.25, 8.63], [-6.117, 9.515, 8.63], [0.0, 0.0, 8.63], [-0.906, 2.266, 8.63], [-1.812, 4.531, 8.63], [-2.719, 6.797, 8.63], [-3.625, 9.062, 8.63], [-4.531, 11.328, 8.63], [0.68, 4.078, 8.63], [-0.227, 6.344, 8.63], [-1.133, 8.609, 8.63], [-2.039, 10.875, 8.63], [-2.945, 13.14, 8.63], [2.266, 5.89, 8.63], [1.359, 8.156, 8.63], [0.453, 10.422, 8.63], [-4.078, 6.344, 6.702], [-4.984, 8.609, 6.702], [-5.89, 10.875, 6.702], [0.227, 1.359, 6.702], [-0.68, 3.625, 6.702], [-1.586, 5.89, 6.702], [-2.492, 8.156, 6.702], [-3.398, 10.422, 6.702], [-4.305, 12.687, 6.702], [0.906, 5.437, 6.702], [0.0, 7.703, 6.702], [-0.906, 9.968, 6.702], [-1.812, 12.234, 6.702], [-6.57, 6.797, 6.702], [2.492, 7.25, 6.702], [1.586, 9.515, 6.702], [-3.172, 4.078, 6.702]]}}], "notes_on_the_results": {"notes": ["in the slab's own method the sheet's conduction edge lies at −0.19 eV from the Fermi level, so with 0.1 eV of smearing electrons enter that band and hold the Fermi level there; the electron barrier uses HSE06's edge with its spin–orbit shift, which lies at −0.21 eV from that one", "a negative electron barrier means that there is none, and its size is overstated, by up to 0.21 eV, since in the slab's own method, which has no spin–orbit coupling, that band begins to fill so much later"]}, "run_times": ["starting structure from the learned potential PET-MAD, 2 runs (121 to 138 atoms): 149 to 157 s each on 16 vCPUs (AMD EPYC).", "r²SCAN+rVV10 relaxation in our DFT code, 3 runs (121 to 138 atoms): 2,934 to 5,629 s each on 60 vCPUs (AMD EPYC, Intel Xeon).", "r²SCAN+rVV10 single point in our DFT code, 2 runs (121 to 138 atoms): 1,913 to 9,718 s each on 60 vCPUs (AMD EPYC).", "r²SCAN+rVV10 single points on the whole and its two parts in our DFT code, 2 runs (121 to 138 atoms): 1,844 to 2,917 s each on 60 vCPUs (Intel Xeon).", "HSE06 run on the free sheet of BiOCl for its spin–orbit shifts, without the coupling, started from r²SCAN, in our DFT code (6 atoms): 737 s on 16 vCPUs (Intel Xeon).", "HSE06 run on the free sheet of BiOCl for its spin–orbit shifts, with the coupling, started from r²SCAN, in our DFT code (6 atoms): 1,462 s on 16 vCPUs (Intel Xeon)."]}